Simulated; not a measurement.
{"formula": "C20H26CdN4O12S2", "space_group": "P-1", "property": "electric field gradients and quadrupole couplings", "method": {"name": "r²SCAN+rVV10", "program": "dft", "known_error": "In our tests on 74 crystals, 83 quadrupole couplings of various elements lay typically 10% from the measured ones, and within 25% four times in five, though small ones can be far off."}, "notes": ["The gradients are for atoms at rest. Vzz is the tensor's principal value of largest size. A coupling is the size of eQVzz/h, for the isotope's tabulated quadrupole moment Q (Stone, IAEA, INDC(NDS)-0833, 2021). A site's number counts its element's sites in the structure's order.", "Our tests had no ²H, and no ¹⁴N in a molecule. Where water or a CH₃, NH₃ or NH₄ group turns, a measured coupling is an average, and can be far smaller.", "The remaining notes are on the crystal's structure and ground state.", "The gap in r²SCAN+rVV10 is typically 20 to 30% too narrow, by our tests."], "caution": "Some of these results are doubtful; see the notes after them.", "structure": {"cell": {"a": 6.811, "b": 9.374, "c": 9.927, "alpha": 74.76, "beta": 89.06, "gamma": 76.21}, "sites": [["N", "2i", 0.0307, 0.7986, 0.2014], ["N", "2i", 0.4133, 0.3735, 0.8534], ["H", "2i", 0.0194, 0.0597, 0.6662], ["H", "2i", 0.0429, 0.257, 0.4566], ["H", "2i", 0.0751, 0.4219, 0.2905], ["H", "2i", 0.0857, 0.6365, 0.09], ["H", "2i", 0.0952, 0.8332, 0.8136], ["H", "2i", 0.2362, 0.014, 0.4429], ["H", "2i", 0.3054, 0.874, 0.8314], ["H", "2i", 0.3459, 0.5974, 0.8633], ["H", "2i", 0.3672, 0.9577, 0.5841], ["H", "2i", 0.3796, 0.3392, 0.9603], ["H", "2i", 0.4007, 0.6978, 0.6129], ["H", "2i", 0.4522, 0.7697, 0.4159], ["H", "2i", 0.4797, 0.1524, 0.8352], ["Cd", "1a", 0, 0, 0], ["C", "2i", 0.0023, 0.1754, 0.6728], ["C", "2i", 0.008, 0.5618, 0.4378], ["C", "2i", 0.0153, 0.2886, 0.5538], ["C", "2i", 0.0488, 0.5346, 0.3068], ["C", "2i", 0.0571, 0.655, 0.1927], ["C", "2i", 0.391, 0.5228, 0.7957], ["C", "2i", 0.4241, 0.576, 0.6563], ["C", "2i", 0.467, 0.2705, 0.7797], ["C", "2i", 0.4817, 0.4728, 0.5751], ["C", "2i", 0.5023, 0.3173, 0.6396], ["O", "2i", 0.1353, 0.1524, 0.2739], ["O", "2i", 0.1952, 0.8351, 0.8831], ["O", "2i", 0.2628, 0.0907, 0.0595], ["O", "2i", 0.2739, 0.9309, 0.5276], ["O", "2i", 0.3111, 0.3168, 0.1141], ["O", "2i", 0.4957, 0.0658, 0.2494], ["S", "2i", 0.3008, 0.1564, 0.1746]], "relaxed_in": "r²SCAN+rVV10", "starting_structure": "a measured one from the Crystallography Open Database"}, "values": {"sites": {"N1": {"Vzz_1e21_V_per_m2": -7.15, "asymmetry": 0.25, "Vzz_axis": "at 58° to its shortest bond (to C)", "isotope": "14N", "quadrupole_coupling_size_MHz": 3.54, "highest_NQR_line_MHz": 2.88}, "N2": {"Vzz_1e21_V_per_m2": -2.4, "asymmetry": 0.65, "Vzz_axis": "towards a neighbouring H", "isotope": "14N", "quadrupole_coupling_size_MHz": 1.19, "highest_NQR_line_MHz": 1.08}, "H1": {"Vzz_1e21_V_per_m2": 2.75, "asymmetry": 0.08, "isotope": "2H", "quadrupole_coupling_size_MHz": 0.19, "highest_NQR_line_MHz": 0.146}, "H2": {"Vzz_1e21_V_per_m2": 2.74, "asymmetry": 0.07, "isotope": "2H", "quadrupole_coupling_size_MHz": 0.19, "highest_NQR_line_MHz": 0.146}, "H3": {"Vzz_1e21_V_per_m2": 2.76, "asymmetry": 0.07, "isotope": "2H", "quadrupole_coupling_size_MHz": 0.191, "highest_NQR_line_MHz": 0.146}, "H4": {"Vzz_1e21_V_per_m2": 2.79, "asymmetry": 0.07, "isotope": "2H", "quadrupole_coupling_size_MHz": 0.193, "highest_NQR_line_MHz": 0.148}, "H5": {"Vzz_1e21_V_per_m2": 3.27, "asymmetry": 0.1, "isotope": "2H", "quadrupole_coupling_size_MHz": 0.226, "highest_NQR_line_MHz": 0.175}, "H6": {"Vzz_1e21_V_per_m2": 3.74, "asymmetry": 0.12, "isotope": "2H", "quadrupole_coupling_size_MHz": 0.258, "highest_NQR_line_MHz": 0.201}, "H7": {"Vzz_1e21_V_per_m2": 3.06, "asymmetry": 0.11, "isotope": "2H", "quadrupole_coupling_size_MHz": 0.212, "highest_NQR_line_MHz": 0.165}, "H8": {"Vzz_1e21_V_per_m2": 2.69, "asymmetry": 0.08, "isotope": "2H", "quadrupole_coupling_size_MHz": 0.186, "highest_NQR_line_MHz": 0.143}, "H9": {"Vzz_1e21_V_per_m2": 3.85, "asymmetry": 0.1, "isotope": "2H", "quadrupole_coupling_size_MHz": 0.266, "highest_NQR_line_MHz": 0.207}, "H10": {"Vzz_1e21_V_per_m2": 1.78, "asymmetry": 0.22, "isotope": "2H", "quadrupole_coupling_size_MHz": 0.123, "highest_NQR_line_MHz": 0.099}, "H11": {"Vzz_1e21_V_per_m2": 2.65, "asymmetry": 0.09, "isotope": "2H", "quadrupole_coupling_size_MHz": 0.183, "highest_NQR_line_MHz": 0.142}, "H12": {"Vzz_1e21_V_per_m2": 2.62, "asymmetry": 0.08, "isotope": "2H", "quadrupole_coupling_size_MHz": 0.181, "highest_NQR_line_MHz": 0.139}, "H13": {"Vzz_1e21_V_per_m2": 2.67, "asymmetry": 0.06, "isotope": "2H", "quadrupole_coupling_size_MHz": 0.185, "highest_NQR_line_MHz": 0.141}, "Cd": {"Vzz_1e21_V_per_m2": -7.07, "asymmetry": 0.83}, "C1": {"Vzz_1e21_V_per_m2": 3.4, "asymmetry": 0.81}, "C2": {"Vzz_1e21_V_per_m2": 3.37, "asymmetry": 0.37}, "C3": {"Vzz_1e21_V_per_m2": 3.2, "asymmetry": 0.14}, "C4": {"Vzz_1e21_V_per_m2": 3.08, "asymmetry": 0.14}, "C5": {"Vzz_1e21_V_per_m2": 3.09, "asymmetry": 0.77}, "C6": {"Vzz_1e21_V_per_m2": -3.39, "asymmetry": 0.87}, "C7": {"Vzz_1e21_V_per_m2": 3.36, "asymmetry": 0.31}, "C8": {"Vzz_1e21_V_per_m2": -3.63, "asymmetry": 0.84}, "C9": {"Vzz_1e21_V_per_m2": 3.53, "asymmetry": 0.34}, "C10": {"Vzz_1e21_V_per_m2": 3.35, "asymmetry": 0.31}, "O1": {"Vzz_1e21_V_per_m2": 13.2, "asymmetry": 0.14, "isotope": "17O", "quadrupole_coupling_size_MHz": 8.2, "highest_NQR_line_MHz": 2.45}, "O2": {"Vzz_1e21_V_per_m2": -11.5, "asymmetry": 0.9, "isotope": "17O", "quadrupole_coupling_size_MHz": 7.11, "highest_NQR_line_MHz": 1.91}, "O3": {"Vzz_1e21_V_per_m2": 13.8, "asymmetry": 0.17, "isotope": "17O", "quadrupole_coupling_size_MHz": 8.55, "highest_NQR_line_MHz": 2.55}, "O4": {"Vzz_1e21_V_per_m2": -13.9, "asymmetry": 0.85, "isotope": "17O", "quadrupole_coupling_size_MHz": 8.61, "highest_NQR_line_MHz": 2.33}, "O5": {"Vzz_1e21_V_per_m2": 13.2, "asymmetry": 0.16, "isotope": "17O", "quadrupole_coupling_size_MHz": 8.17, "highest_NQR_line_MHz": 2.44}, "O6": {"Vzz_1e21_V_per_m2": 13.5, "asymmetry": 0.13, "isotope": "17O", "quadrupole_coupling_size_MHz": 8.33, "highest_NQR_line_MHz": 2.49}, "S": {"Vzz_1e21_V_per_m2": 0.5, "asymmetry": 0.35, "isotope": "33S", "quadrupole_coupling_size_MHz": 0.836, "highest_NQR_line_MHz": 0.426}}}, "ground_state": {"method": "r²SCAN+rVV10", "program": "dft", "energy_above_hull_meV_per_atom": 174, "magnetic_order": "none"}, "notes_on_the_results": {"notes": ["By Löwdin's projections, N1's p orbital along the axis of Vzz holds 1.59 electrons, and the two across it 1.19 each on average; N2's p orbital along the axis of Vzz holds 1.37 electrons, and the two across it 1.26 each on average. These counts move charge from anions to cations, so they compare only between sites with like neighbours, and to about 0.03 electron. In our tests such counts followed large changes of a gradient, but not always those of about 10%.", "Where the asymmetry is near 1, Vzz's sign and axis say little."]}, "run_times": {"this_property": ["r²SCAN+rVV10 single point with electric field gradients (65 atoms, 72 k-points): 29 s on 16 vCPUs (AMD EPYC).", "r²SCAN+rVV10 single point (65 atoms, 72 k-points): 44 s on 16 vCPUs (AMD EPYC).", "Together these used 19 vCPU-minutes."]}}